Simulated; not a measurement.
{"formula": "Sc3Zr3RuTe2", "space_group": "P-62m", "property": "Bader charges", "method": {"name": "r²SCAN, with Bader's analysis of the density", "program": "our DFT code", "known_error": "In our tests on over 100 crystals, our DFT code's and VASP's mean charges of an element differed by 0.01 e in the median, and by about 0.3 e at most, in perchlorates, where our DFT code's match a calculation with all the electrons."}, "notes": ["A Bader charge is not an oxidation state: in a salt it's usually smaller, and in an alloy it also counts how the atoms share the space.", "Our own script averages the atoms' charges, and gives any maximum of the density on a bond between two like atoms of a non-metal or metalloid to those atoms.", "Electrons between the atoms, as in an electride, count as an atom's unless the density has a maximum there.", "The values leave out spin–orbit coupling."], "values": {"mean_charges_e": {"Sc": 1.33, "Zr": 0.77, "Ru": -2.71, "Te": -1.8}, "mean_basin_volumes_Å3": {"Sc": 12.1, "Zr": 20.4, "Ru": 30.3, "Te": 32.2}}, "structure": {"cell": {"a": 7.742, "c": 3.703}, "sites": [["Sc", "3f", 0.2394, 0, 0], ["Zr", "3g", 0.5982, 0, 0.5], ["Ru", "1b", 0, 0, 0.5], ["Te", "2c", "1/3", "2/3", 0]], "relaxed_in": "r²SCAN", "starting_structure": "a calculated one from the Open Quantum Materials Database"}, "ground_state": {"method": "r²SCAN", "program": "our DFT code", "energy_above_hull_meV_per_atom": 83, "magnetic_order": "none"}, "run_times": {"this_property": ["Our DFT code, r²SCAN single point with Bader charges (9 atoms, 637 k-points): 63 s on 4 vCPUs (Intel Xeon)."]}}